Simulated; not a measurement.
{"formula": "Ni2Si", "space_group": "Pnma", "property": "the elastic constants, and the bulk, shear and Young's moduli", "method": {"name": "small strains, starting from the crystal as relaxed in r²SCAN+rVV10", "program": "our DFT code", "run_in": "r²SCAN+rVV10", "as_run": ["Our DFT code strained the relaxed crystal, in r²SCAN+rVV10."], "in_general": "The cell is strained slightly along each independent direction, its atoms are relaxed, and the elastic constants are read from the stresses, in the ground state's own method and magnetic order. The moduli are Hill's means for a dense polycrystal at 0 K. They say how a perfect crystal gives at first, and nothing of when it yields or breaks. Our DFT code, VASP or ABINIT gives the forces and stresses, and our own scripts fit the constants to them. Outside our DFT code they also relax the atoms, and they correct VASP's stress for its cutoff."}, "notes": ["Our DFT code strained the relaxed crystal, in r²SCAN+rVV10."], "structure": {"cell": {"a": 4.912, "b": 3.692, "c": 6.993}, "sites": [["Ni", "4c", 0.0424, 0.25, 0.2068], ["Ni", "4c", 0.1711, 0.25, 0.5601], ["Si", "4c", 0.2088, 0.25, 0.8861]], "relaxed_in": "r²SCAN+rVV10", "starting_structure": "a measured one from the Crystallography Open Database"}, "values": {"bulk_modulus_in_GPa": 222, "shear_modulus_in_GPa": 75, "Young's_modulus_in_GPa": 202}, "notes_on_the_results": {"notes": ["Elastic constants in GPa (atoms relaxed under strains of about 2%, x along a and y in the plane of a and b): C₁₁ = 267, C₁₂ = 166, C₁₃ = 160, C₂₂ = 387, C₂₃ = 180, C₃₃ = 372, C₄₄ = 66.0, C₅₅ = 60.6, C₆₆ = 81.3.", "A polycrystal, by Hill's mean: bulk modulus 222 GPa, shear modulus 74.9 GPa, Young's modulus 202 GPa, Poisson's ratio 0.35."]}, "run_times": {"this_calculation": ["Our DFT code, r²SCAN+rVV10 relaxation in a fixed cell for the elastic constants, 6 runs (12 atoms, 2,520 k-points): from 3.0 min (4 steps) to 5.9 min (5 steps) on 16 vCPUs, summing to 24 min."]}}